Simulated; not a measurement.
{"property": "adsorption energy", "adsorbate": "SiH2(NHtBu)2", "adsorbate_name": "bis(tert-butylamino)silane", "adsorbate_formula": "C8H22N2Si", "surface": "bare Cu₂O(111)", "series": ["Adsorption of the disubstituted silanes, SiH2X2, on bare Cu₂O(111), changing the group X", "Adsorption of SiH2(NHtBu)2 on bare oxides, changing the oxide"], "definition": "The energy of the slab with one adsorbate, less those of the relaxed clean slab and the free adsorbate, so that a negative one means binding. It has no zero-point, thermal or spin–orbit term.", "method": "Plane-wave PAW DFT, with a dipole correction and Gaussian smearing of 0.01 eV, extrapolated to none. r²SCAN+rVV10 relaxed the slabs at a cutoff of 570 eV with the Γ point. rev-vdW-DF2, RPBE-D3, HSE06-D3 and ωB97M-V are self-consistent single points on those structures, at 510 eV (570 for ωB97M-V). D3 is the dftd3 library's, with zero damping for RPBE and Becke–Johnson damping for HSE06. The free adsorbate is in a box, at Γ, relaxed from a conformer that the learned potential OrbMol chose. The DFT code's cutoffs are the middle of a smooth edge, and its single points have its search for lower electronic states. The slab's runs have no spin, and that with the adsorbate was tested for a magnetic state.", "slab": "The slab was cut from the bulk crystal, with 4 trilayers, of which the lowest 2 are held. Its back is bare and relaxed. Its cell has 32 O and 64 Cu, and one adsorbate on one side, which is 0.81 per nm².", "search": "The learned potential PET-MAD with D3 and another learned potential proposed poses from 240 starts and 48 further moves. DFT took a few steps in 10 trials, and went on to relax 4. The search was for the whole molecule, and didn't look for its reactions, whose products may lie much lower. Starts were put in contact, so a barrier may lie between the gas and a structure here.", "known_errors": "Against 25 measured energies of small molecules on bare MgO, TiO₂ and ZnO, r²SCAN+rVV10 passed our check. It missed them by 0.12 eV on average (20% of their mean), always binding too strongly, and changes between like cases by 0.08 eV (23%). The other methods' errors in the energies were 9% in rev-vdW-DF2, 17% in RPBE-D3, 24% in HSE06-D3 and 19% in ωB97M-V. None of those adsorbates had Si, so this case counts as unchecked. In 76 adsorptions of molecules on silicon and, less often, its oxide and nitride, mostly weak ones, the mean differences from our values corrected to CCSD(T) were 8% (0.05 eV) for r²SCAN+rVV10, 10% for rev-vdW-DF2, 12% for ωB97M-V, 15% for RPBE-D3 and 17% for HSE06-D3. In 70 random cases, two searches that were at least as thorough as this one differed by over 0.05 eV in five (by up to 1.2 eV, or about 50%), and in a sixth only one of them found a minimum with the molecule whole. So a lower structure is missed in a few per cent or more. In 25 cases, 1.3 to 2 times the area moved the energy by 0.02 eV on average (1%), and 0.19 at most. In 27 cases on nine crystalline faces, a slab half as thick again moved it by 0.01 eV on average (1%) and 0.08 at most, but on rutile TiO₂(110) the thickness moved it by up to 0.3 eV (12%).", "notes": ["This is the stoichiometric face, whose singly bonded Cu have sunk sideways, 1.6 Å from their sites, and move easily. A face without them may be more stable, and wasn't tried.", "Relaxed again without the adsorbate, the slab ended 0.11 eV below its first form in r²SCAN+rVV10, and the energies count from that lower one. The search was then made again on the lowered slab, and its counts are of that second one."], "adsorption_energy_eV": {"r²SCAN+rVV10": -2.07, "rev-vdW-DF2": -1.68, "RPBE-D3": -2.35, "HSE06-D3": -2.29, "ωB97M-V": -2.15}, "agreement": "The 5 functionals agree on the sign. They span 0.67 eV, or 32% of r²SCAN+rVV10's value.", "lower_product_from_another_start": {"about": "So in r²SCAN+rVV10 the whole adsorbate is at best metastable. The barrier to this wasn't calculated and may be high, and other products may lie lower.", "binding": "It is split into C8H21N2Si (bonded to the surface's Cu and O) and OH (with O from the slab, with no bond to the surface). Within the adsorbate 1 Si–H bond opened. Within the slab 3 Cu–O bonds opened.", "energy_from_the_same_zero_eV": {"r²SCAN+rVV10": -3.07, "rev-vdW-DF2": -2.67, "RPBE-D3": -3.59, "HSE06-D3": -3.23, "ωB97M-V": -2.68}}, "log10_of_the_desorption_rate_per_s": {"about": "Only an estimate, which takes the binding energy for the barrier. Its prefactor of 1e16 per second is assumed, and could be off by two or three powers of ten. Each 0.1 eV of error in the energy is about another, and r²SCAN+rVV10 mostly binds too strongly, so the true rate is probably higher, and may lie outside the range. A reaction may come first.", "150 °C": {"r²SCAN+rVV10": -9, "range_over_the_functionals": [-12, -4]}, "300 °C": {"r²SCAN+rVV10": -2, "range_over_the_functionals": [-5, 1]}}, "in_r²SCAN+rVV10": {"geometry": {"about": "A bond here is a distance within 0.4 Å of the sum of two covalent radii, or 0.3 Å with H.", "binding": "1 of its N is bonded to 1 Cu of the surface. It donates 2 hydrogen bonds.", "bonds_to_the_surface": {"adsorbate N (which had bonds to 1 C, 1 H and 1 Si) to surface Cu (which had bonds to 1 O)": {"ang": [2.0], "bond_index_ICOBI": [0.34]}}, "hydrogen_bonds_ang": [{"adsorbate N–H···O": 1.86}, {"adsorbate N–H···O": 2.22}], "height_of_its_lowest_N_over_the_outermost_O_ang": 1.66, "its_most_changed_bonds_free_and_adsorbed_ang": {"Si–N": [[1.72, 1.798], [1.712, 1.703]], "C–N": [[1.469, 1.528], [1.468, 1.473]], "N–H": [[1.011, 1.029], [1.01, 1.025]]}, "angles_free_and_adsorbed_deg": {"at its bonded N": [[111.5, 114.8, 129.7], [102.9, 107.7, 118.9]]}, "largest_move_in_the_slab_but_for_H_ang": {"Cu": 0.86}, "shortest_distance_to_its_periodic_images_ang": 2.98}, "parts_of_the_energy_eV": {"straining_the_slab": 0.6, "straining_the_adsorbate": 0.36, "between_its_periodic_images_without_the_slab": -0.02, "joining_the_two_in_those_shapes": -3.01}, "rVV10's_term_within_the_whole_eV": -0.82, "bader_charges_e": {"net_on_the_adsorbate's_atoms": 0.1, "at_its_closest_bonds_before_and_after": {"adsorbate N (which had bonds to 1 C, 1 H and 1 Si)": [-1.55, -1.45], "surface Cu (which had bonds to 1 O)": [0.33, 0.55]}}, "dipole_of_the_free_adsorbate_debye": 1.26, "shift_of_the_vacuum_level_on_adsorption_eV": -1.03, "other_relaxed_structures": [{"binding": "1 of its N is bonded to 1 Cu of the surface; 1 of its H is bonded to 1 Cu of the surface; 1 of its C is bonded to 1 Cu of the surface. It donates 2 hydrogen bonds.", "closest_bonds": ["adsorbate N (which had bonds to 1 C, 1 H and 1 Si) to surface Cu (which had bonds to 1 O), 2.00 Å", "adsorbate H (which had bonds to 1 C) to surface Cu (which had bonds to 1 O), 1.76 Å"], "energy_from_the_same_zero_eV": -1.93}, {"binding": "1 of its N is bonded to 1 Cu of the surface; its Si is bonded to 1 O of the surface; 1 of its C is bonded to 1 Cu of the surface; 1 of its H is bonded to 1 Cu of the surface.", "closest_bonds": ["adsorbate N (which had bonds to 1 C, 1 H and 1 Si) to surface Cu (which had bonds to 1 O), 1.95 Å", "adsorbate Si (which had bonds to 2 H and 2 N) to surface O (which had bonds to 3 Cu), 1.77 Å"], "energy_from_the_same_zero_eV": -1.91}], "structure": {"about": "In Å, from the slab's nearest atom, with z along the outward normal.", "cell_ang": [[11.965, 0.0, 0.0], [-5.982, 10.362, 0.0], [0.0, 0.0, 33.0]], "adsorbate": ["Si 2.34 -1.79 2.39", "H 3.52 -1.89 1.48", "H 2.84 -2.14 3.74", "C 2.58 0.82 4.31", "C 1.95 0.98 2.92", "C 3.01 1.59 1.98", "C 0.75 1.92 3.01", "N 1.47 -0.32 2.43", "H 2.87 1.79 4.71", "H 1.87 0.36 4.99", "H 3.47 0.19 4.27", "H 2.56 1.69 0.97", "H 3.32 2.58 2.31", "H 3.89 0.95 1.90", "H 1.05 2.91 3.35", "H 0.00 1.52 3.70", "H 0.28 2.02 2.02", "H 0.81 -0.20 1.66", "C -0.12 -5.03 2.40", "C 0.08 -3.54 2.66", "C 0.37 -3.33 4.15", "C -1.16 -2.75 2.28", "N 1.24 -3.08 1.78", "H -0.30 -5.21 1.34", "H 0.75 -5.61 2.71", "H -0.99 -5.39 2.95", "H 1.28 -3.86 4.46", "H 0.48 -2.27 4.40", "H -0.46 -3.73 4.73", "H -1.43 -2.95 1.23", "H -1.00 -1.68 2.40", "H -2.01 -3.05 2.90", "H 1.87 -3.88 1.65"], "nearest_atoms_of_the_slab": ["O 0.00 0.00 0.00", "Cu 0.75 -2.93 -0.15", "Cu 3.84 2.15 -0.67", "O 3.32 -4.57 0.12", "Cu -1.46 -5.78 -0.60", "Cu 3.44 -2.91 -0.64", "Cu 1.61 -0.46 -0.75", "O 3.37 -1.06 -0.93", "O 0.29 -6.32 -0.90", "Cu -3.19 -3.55 -0.57", "Cu -0.18 1.69 -0.62", "Cu 1.87 -5.38 -0.63", "Cu -1.54 -0.78 -0.53", "Cu 4.90 -0.12 -0.54", "O -3.00 -5.20 0.15", "O -3.07 -1.73 -0.93", "O 6.37 0.60 0.23", "Cu 1.48 4.39 -0.45", "O -0.06 3.50 -0.93", "O 2.93 2.31 -2.34", "Cu 0.32 -8.11 -0.46", "O 0.09 -2.91 -1.93"]}}, "orbital_levels_from_the_vacuum_eV": {"about": "A thin slab's edges differ from a thick crystal's, and may be those of either face. An empty level within 1.2 eV of the vacuum is left out.", "r²SCAN+rVV10": {"free_adsorbate": {"highest_filled": -5.37}, "clean_slab_on_the_mesh": {"highest_filled": -5.04, "lowest_empty": -4.18}, "with_the_adsorbate_on_the_mesh": {"highest_filled": -4.01, "lowest_empty": -3.09, "shares_of_those_on_the_adsorbate": [0.0, 0.01]}}, "HSE06": {"free_adsorbate": {"highest_filled": -6.06}, "clean_slab_on_the_mesh": {"highest_filled": -5.63, "lowest_empty": -3.61}, "with_the_adsorbate_on_the_mesh": {"highest_filled": -4.72, "lowest_empty": -2.62, "shares_of_those_on_the_adsorbate": [0.01, 0.01]}}}, "runs_below": "They are those on the slab with its adsorbate, and any that ran out of memory. The references' had like inputs, and are left out with their warnings. The first steps were stopped after six on purpose, which the DFT code can call a failure.", "run_times": ["relaxations with a learned potential, and not DFT, 2 runs (129 atoms): 34 to 58 s each on one shared H100.", "search for poses with the learned potential PET-MAD-S 1.6.0 and D3, 2 runs (129 atoms): 1,399 to 2,797 s each on 16 vCPUs (AMD EPYC, Intel Xeon).", "r²SCAN+rVV10 first steps from several poses in the DFT code, 7 runs (129 atoms): 400 to 1,681 s each on 8 vCPUs (Intel Xeon).", "r²SCAN+rVV10 relaxation, 9 runs (129 atoms): 61 to 1,045 s each on 8 vCPUs (AMD EPYC, Intel Xeon).", "run in the DFT code that needed more memory, 10 runs: 237 to 1,556 s each on 8 vCPUs (AMD EPYC, Intel Xeon).", "r²SCAN+rVV10 single point, 7 runs (129 atoms): 153 to 295 s each on 16 vCPUs (AMD EPYC, Intel Xeon).", "rev-vdW-DF2 and RPBE single points, 2 runs (129 atoms): 78 to 90 s each on 8 vCPUs (AMD EPYC, Intel Xeon).", "HSE06 single point, 2 runs (129 atoms): 1,060 to 2,327 s each on 8 vCPUs (AMD EPYC, Intel Xeon).", "ωB97M-V single point, 2 runs (129 atoms): 1,673 to 3,085 s each on 16 vCPUs (Intel Xeon)."]}